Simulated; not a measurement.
{"formula": "Ti5Zn2In", "space_group": "I4/mmm", "property": "electric field gradients and quadrupole couplings", "method": {"name": "r²SCAN", "program": "dft", "known_error": "In our tests on 74 crystals, none a known magnet or with a U, 83 quadrupole couplings lay typically 10% from the measured ones, but small ones can be far off, and in four salts with nearly degenerate d orbitals Fe's Mössbauer splittings were mostly 1.6 to 3 times too large."}, "notes": ["The gradients are for atoms at rest. Vzz is the tensor's principal value of largest size. A coupling is the size of eQVzz/h, for the isotope's tabulated quadrupole moment Q (Stone, IAEA, INDC(NDS)-0833, 2021). A site's number counts its element's sites in the structure's order.", "Spin–orbit coupling is left out, which can move the gradients at and beside In. In our tests it moved some heavy elements' by next to nothing, and Bi's in Bi₂Se₃ by over half.", "The gradients are those of the magnetic state, whose order, uneven filling of the orbitals or slight distortion can give a site a gradient or an asymmetry that the structure's symmetry forbids. Where it makes a site's atoms differ, the largest is given. An NQR line leaves out the hyperfine field of that order, which would split it.", "The remaining notes are on the crystal's structure and ground state.", "r²SCAN can give a metal moments that are too large, or that the real one lacks, and can choose the wrong order."], "caution": "Some of these results are doubtful; see the notes after them.", "values": {"sites": {"Ti1": {"Vzz_1e21_V_per_m2": -5.44, "asymmetry": 0.0, "isotope": "49Ti", "quadrupole_coupling_size_MHz": 32.5, "highest_NQR_line_MHz": 6.96}, "Ti2": {"Vzz_1e21_V_per_m2": -2.46, "asymmetry": 0.45, "isotope": "49Ti", "quadrupole_coupling_size_MHz": 14.7, "highest_NQR_line_MHz": 3.08}, "Zn": {"Vzz_1e21_V_per_m2": -4.42, "asymmetry": 0.0, "isotope": "67Zn", "quadrupole_coupling_size_MHz": 13.0, "highest_NQR_line_MHz": 3.91}, "In": {"Vzz_1e21_V_per_m2": 2.4, "asymmetry": 0.0, "Vzz_axis": "along c", "isotope": "115In", "quadrupole_coupling_size_MHz": 44.8, "highest_NQR_line_MHz": 7.47}}}, "structure": {"cell": {"a": 4.065, "c": 16.299}, "sites": [["Ti", "2a", 0, 0, 0], ["Ti", "8g", 0, 0.5, 0.1338], ["Zn", "4e", 0, 0, 0.2507], ["In", "2b", 0, 0, 0.5]], "relaxed_in": "r²SCAN", "starting_structure": "a calculated one from the Alexandria database"}, "ground_state": {"method": "r²SCAN", "program": "dft", "energy_above_hull_meV_per_atom": 15, "magnetic_order": "antiferromagnetic", "kind_of_order_is_decided_in_this_method": false}, "notes_on_the_results": {"notes": ["By Löwdin's projections, In's p orbital along the axis of Vzz holds 1.02 electrons, and the two across it 0.98 each on average. These counts move charge from anions to cations, so they compare only between sites with like neighbours, and to about 0.03 electron. In our tests an imbalance of under 0.2 electron followed the gradient poorly.", "At Ti1, Ti2 and Zn, a coarser mesh of k-points may change the gradient by up to a quarter, or by 0.04 × 10²¹ V/m² where it is small.", "The remaining notes are on the crystal's structure and ground state.", "The magnetic order is undecided, since the lowest states are too close to rank with confidence."]}, "run_times": {"this_property": ["r²SCAN single point with electric field gradients, 2 runs (16 atoms, spin-polarised): 21 s (324 k-points) and 42 s (676 k-points) on 16 vCPUs (AMD EPYC).", "r²SCAN single point (16 atoms, 392 k-points, spin-polarised): 43 s on 16 vCPUs (AMD EPYC).", "Together these used 28 vCPU-minutes."]}}